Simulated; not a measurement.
{"formula": "TiIrGe", "space_group": "P-6m2", "property": "relaxed structure and formation energy", "method": {"name": "r²SCAN", "program": "dft", "known_error": "On alloys and other crystals with few anions or none in our tests, it missed measured formation enthalpies by 0.05 eV per atom and volumes by 1.5% on average. Its competing phases and elements may have used any of our builds. Put on one zero, their energies agreed within 0.13 meV per atom in nine of ten, but about one magnetic run in fifty ended in another state."}, "notes": ["A learned potential took the relaxation's first steps, and DFT finished it. No distortion of lower symmetry was looked for, except any that an order of spins or orbitals brings, so the crystal may be unstable against one.", "The values with spin–orbit coupling rest on a further run, with no atom moved and the spins started along c. All the others leave it out.", "The hull is built from a list of measured and predicted phases of these elements, in the same method. Most of those were relaxed by a learned potential and then loosely by DFT, which in a few left the potential's cell as it was.", "In our tests the cohesive energies of 22 transition metals missed by 0.4 eV per atom on average, and a compound carries its elements' errors in proportion.", "The states at the Fermi level are averaged over about 0.1 eV.", "The formation energy is relative to ω-Ti (lower in r²SCAN than its usual form), fcc Ir and diamond Ge."], "caution": "Some of these results are doubtful; see the notes after them.", "structure": {"cell": {"a": 4.248, "c": 2.887}, "sites": [["Ti", "1a", 0, 0, 0], ["Ir", "1d", "1/3", "2/3", 0.5], ["Ge", "1f", "2/3", "1/3", 0.5]], "relaxed_in": "r²SCAN", "before_relaxation": {"source": "a calculated one from the Alexandria database", "space_group": "P-6m2", "cell": {"a": 4.288, "c": 2.879}, "sites": [["Ti", "1a", 0, 0, 0], ["Ir", "1d", "1/3", "2/3", 0.5], ["Ge", "1f", "2/3", "1/3", 0.5]]}}, "values": {"formation_energy_eV_per_atom": -0.75, "energy_above_hull_meV_per_atom": 26, "cohesive_energy_eV_per_atom": 5.98, "band_gap_eV": 0.0, "states_at_fermi_level_per_eV_per_atom": 0.45, "unenhanced_sommerfeld_coefficient_mJ_per_K2_per_mol_of_atoms": 1.05, "density_g_per_cm3": 11.51, "volume_Å3_per_atom": 15.04, "magnetic_order": "antiferromagnetic", "kind_of_order_is_decided_in_this_method": false, "net_moment_μB_per_formula_unit": 0.0, "formation_energy_with_spin_orbit_eV_per_atom": -0.745, "band_gap_with_spin_orbit_eV": 0.0, "states_at_fermi_level_with_spin_orbit_per_eV_per_atom": 0.46, "dimensions_of_bonding": 3, "is_polar": false, "nearest_neighbours_Å": {"Ir–Ge": 2.45, "Ti–Ir": 2.85}, "neighbours": {"Ti": "6 Ir at 2.85 Å, 6 Ge at 2.85 Å and 2 Ti at 2.89 Å", "Ir": "3 Ge at 2.45 Å, 6 Ti at 2.85 Å and 2 Ir at 2.89 Å", "Ge": "3 Ir at 2.45 Å, 6 Ti at 2.85 Å and 2 Ge at 2.89 Å"}, "lowest_mixture_of_other_formulas": [{"formula": "Ti4Ir7Ge6", "space_group": "Im-3m", "share_of_atoms": 0.498, "formation_energy_eV_per_atom": -0.643, "structure_is_by_analogy": true}, {"formula": "Ti5Ge4", "space_group": "Pnma", "share_of_atoms": 0.297, "formation_energy_eV_per_atom": -0.737, "structure_is_from": "the Materials Project"}, {"formula": "Ti2Ir5Ge", "space_group": "Pbam", "share_of_atoms": 0.205, "formation_energy_eV_per_atom": -0.794, "structure_is_from": "Alexandria"}], "energy_above_that_mixture_meV_per_atom": -48}, "measured": ["Measured on GeIrTi (Pnma): band gap 0 eV (a metal, no gap)."], "notes_on_the_results": {"notes": ["The crystal lies 26 meV per atom above another structure of this formula, one from the Materials Project in space group Pnma. That structure has a formation energy of −0.776 eV per atom and 15.2 Å³ per atom, and is listed with 12 atoms in its primitive cell. On its own mesh of k-points, that structure's gap is zero in r²SCAN. The Materials Project or the COD lists a sample in that space group.", "The magnetic order is undecided, since the lowest states are too close to rank with confidence. DFT often gives a metal weak moments that the real one lacks, so this one's may not be real."]}, "run_times": {"relaxation_and_ground_state": ["The learned potential PET-MAD, first guess at the structure, which DFT may not use (3 atoms): 13 s on 4 vCPUs (AMD EPYC).", "r²SCAN single point, 7 runs: from 6 s (3 atoms, 972 k-points, light settings) to 33 s (6 atoms, 600 k-points, spin-polarised, light settings) on 4 vCPUs (Intel Xeon), summing to 2.0 min.", "r²SCAN single point, 3 runs (spin-polarised): from 20 s (6 atoms, 2,944 k-points) to 40 s (12 atoms, 1,472 k-points) on 16 vCPUs, summing to 96 s.", "r²SCAN relaxation, 2 runs (3 atoms, 1,053 k-points, spin-polarised, 5 steps): 20 to 23 s each on 4 vCPUs (Intel Xeon).", "r²SCAN relaxation, 3 runs (spin-polarised, 5 steps): from 22 s (3 atoms, 5,888 k-points) to 1.8 min (12 atoms, 1,472 k-points) on 16 vCPUs (Intel Xeon), summing to 3.1 min.", "r²SCAN single point, 2 runs (6 atoms, spin-polarised, light settings): 34 s (486 k-points) and 59 s (600 k-points) on 4 vCPUs (Intel Xeon).", "r²SCAN single point (12 atoms, 432 k-points, spin-polarised, light settings): 41 s on 16 vCPUs (AMD EPYC).", "r²SCAN single point with band energies (6 atoms, 2,944 k-points, bands at 408 k-points, spin-polarised): 35 s on 16 vCPUs (Intel Xeon).", "r²SCAN single point with density of states (6 atoms, 216 k-points, 1,728-point k-mesh for the density of states, spin-polarised): 23 s on 16 vCPUs (Intel Xeon).", "r²SCAN+SOC single point with density of states (6 atoms, 216 k-points, 1,728-point k-mesh for the density of states): 1.9 min on 16 vCPUs (Intel Xeon).", "Together these used 2.5 vCPU-hours."]}}